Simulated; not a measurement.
{"formula": "Ag2SeO3", "space_group": "P2_1/c", "property": "point defect", "of": {"defect": "Li on Ag's site", "site": ["Ag", "4e", 0.2217, 0.7492, 0.0965]}, "method": {"name": "HSE06 supercell at one k-point, with the atoms held where r²SCAN left them after a search in PBEsol, and corrected for its size", "program": "VASP 6.6.1, with our DFT code for the band gap and the permittivities, and pydefect 0.10.1 for the correction", "known_error": "This sort of defect wasn't checked systematically, but donors' levels deeper than 0.1 eV were 0.3 eV from measured ones on average, and anion vacancies' 0.5 eV."}, "notes": ["An electron that might trap itself beside it wasn't sought.", "The remaining notes are on the crystal's structure and ground state.", "r²SCAN puts Cu's and Ag's filled d levels too high, so such a compound's gap is typically 0.8 to 1.5 eV too narrow, and can close."], "caution": "Some of these results are doubtful; see the notes after them.", "structure": {"cell": {"a": 4.821, "b": 10.358, "c": 6.986, "beta": 89.7}, "sites": [["Ag", "4e", 0.2293, 0.0848, 0.1271], ["Ag", "4e", 0.2217, 0.7492, 0.0965], ["Se", "4e", 0.2515, 0.0924, 0.6578], ["O", "4e", 0.1034, 0.6064, 0.8557], ["O", "4e", 0.2739, 0.5347, 0.313], ["O", "4e", 0.3124, 0.2186, 0.812]], "relaxed_in": "r²SCAN", "starting_structure": "a calculated one from the Materials Project"}, "values": {"stable_charges": null, "transition_levels": null}, "ground_state": {"method": "r²SCAN", "program": "our DFT code", "energy_above_hull_meV_per_atom": 0, "magnetic_order": "none"}, "notes_on_the_results": {"notes": ["Charges from +2 to −2 were calculated, in a supercell of 96 atoms whose images lie 11.9 Å apart. There, at one mean-value k-point, away from Γ, VASP relaxed 19 defect structures with PBEsol, and then, with r²SCAN, the best at each charge that the defect held. A relaxation stops, often at its first step in the second functional, once it is predicted to gain under 4 meV more in the first or 8 meV in the second, and that gain is counted. One that runs out of steps may have up to 50 meV left. The size correction (after Kumagai and Oba) uses a static permittivity of 8.4 to 11.7 by axis. Of two sites it is on the one that is lowest at a charge of 0, by 0.10 eV in PBEsol. Its other charges were started only there, and on another site its levels may differ.", "VASP then ran HSE06 on four of the defect's structures and on the perfect cell, with the atoms held. Those are the states that were stable in r²SCAN or might become so, and the hybrid hasn't tested any other charge. The valence-band top is the perfect cell's highest level, moved by r²SCAN's step from its k-point to the true top, and the gap of 3.3 eV is HSE06's by our DFT code.", "Its levels in HSE06 aren't settled, since the study in r²SCAN, with self-interaction taken out, traps a hole on it, and the hybrid binds it less than that study does, and by under 0.6 eV if at all, on a structure from that study.", "Counting from the valence-band top, the study from r²SCAN's energies, in the same gap, has (+1/0) at 0.49 eV; (0/−2) at 3.09 eV. That study's energy at a charge of +1 isn't plain r²SCAN's, whose self-interaction tends to spread a carrier. The trapped hole's energy is taken from its orbital, as calculated in the same structure without that carrier. Not all of that study's levels are settled.", "These further numbers aren't settled. By HSE06's own states, at +1, 0, −1 and −2, (+1/0) lies 0.09 eV above the valence-band top, and (0/−2) lies 0.04 eV below the conduction-band bottom. The energy of so spread a hole depends on the cell. At its one k-point, the perfect crystal's highest filled level lies 0.01 eV below the valence-band top, and the hole gains up to 0.09 eV by exchange with itself."]}, "run_times": {"this_property": ["Our DFT code, r²SCAN single point (24 atoms, 36 k-points): 17 s on 4 vCPUs (AMD EPYC).", "Our DFT code, HSE06 single point with band energies (24 atoms, 45 k-points, bands at 3 k-points): 5.8 min on 16 vCPUs (AMD EPYC).", "Our DFT code, r²SCAN single point with band energies (24 atoms, 72 k-points, bands at 4 k-points): 13 s on 16 vCPUs (AMD EPYC).", "Our DFT code, r²SCAN DFPT Γ-point phonons, permittivity and Born charges with their ground state (24 atoms, 48 k-points, further k-points of its own for the field's response): 2.4 min on 16 vCPUs (AMD EPYC).", "pydefect, finite-size charge corrections, 23 runs: 2 to 4 s each on 4 vCPUs (AMD EPYC), summing to 66 s.", "Its runs, timed or not, include those on the perfect crystal, and the semilocal search for the defect's structures."]}}